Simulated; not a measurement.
{"step": "CH3CHCHC(CH3)O* → CH3CCHC(CH3)O* + H*", "face": "θ-CuAl₂(101)", "about": "Part of a network of reactions for the thermal atomic layer deposition of CuAl2 on itself. The slab was cut from the crystal at rev-vdW-DF2's lattice (a = 6.044, c = 4.870 Å), and is 6.3 Å thick, with its lowest 42% of atoms held and Al and Cu outermost. In rev-vdW-DF2 its surface energy is 20% above that of the lowest face that was tried, (001), at chemical potentials midway between those of the film's equilibria with its two neighbouring solids. In rev-vdW-DF2's tests of this slab with Cl, CO and an adatom, a finer k-mesh than the energies' moved an energy of adsorption by up to 0.03 eV (2.5%), a wider cell (where the site was the same) by 0.01 eV (1.1%), and more held layers by 0.11 eV (10.4%), where the percentages are of those energies' mean size. By rev-vdW-DF2's static energies this ending would take up more Al even at the film's Al-poor limit, so a lone fragment here binds to a face that would probably be partly covered. The film is taken to be this form of the crystal, though it may grow in another, or be amorphous.", "method": "Plane-wave PAW DFT in our DFT code. rev-vdW-DF2 made the structures and vibrations, from starts that learned potentials proposed, and r²SCAN+rVV10, optB88-vdW and RPBE are single points on those structures. optB88-vdW is close kin to rev-vdW-DF2, so their agreement shows little, and RPBE has no dispersion, so it binds large fragments too weakly. A star marks what is adsorbed. Each fragment is alone in its cell on a clean face, where a film that grows is crowded and rough. Energies are electronic, with no zero-point energy unless they say so. The slab is Al48Cu24, with its lowest 30 atoms held, in a cell of 1.41 nm² by 25 Å, with a dipole correction. Its k-mesh is 2×2 shifted for structures and 3×3 shifted for energies, which are extrapolated from a Gaussian smearing of 0.2 eV. Each energy had a search for lower electronic states. rev-vdW-DF2's also tested for a magnet, and the other methods have spin only where it found one. Wavenumbers are with the slab held still, so by the reduced mass the stretch of a bond to one of its atoms is too low, by up to about half where that atom is much the lighter. Reactants and products are each at their lowest found, and apart, from runs that aren't among those timed here. Free molecules and solids were relaxed in rev-vdW-DF2 too, in cells and meshes of their own, and each method has one cutoff for them and the slab. Atoms count as bonded within 1.22 times the sum of their covalent radii plus 0.1 Å, and hollows of different stacking aren't told apart.", "search": "The learned potential PET-MAD began 18 scans and 40 guesses with the bonds half made, and refined the lowest, which it also tried at 24 other places. Another learned potential climbed from 32 copies of the lowest tops. DFT tried 4 of the lowest paths, and a lower one may exist. Moves between sites and conformers are taken to be faster than the step. One calculator jumped between all these structures, which is the likely cause of any warning on its trajectory's energy.", "known_errors": ["Against 15 barriers of small molecules on Ru, Rh, Ir and NiAl, derived from measurements (three are those of functionals that match molecular beams, one of them RPBE), the mean absolute error was 0.41 eV (46% of the mean size) in rev-vdW-DF2, 0.50 (55%) in r²SCAN+rVV10, 0.35 (39%) in optB88-vdW and 0.16 (18%) in RPBE. On average rev-vdW-DF2 put the 7 from the gas 0.56 eV (77%) too low, the 5 splittings on the surface 0.29 eV (31%) too low and the 3 recombinations 0.28 eV (22%) too high. In rev-vdW-DF2, 29 differences between them of over 0.2 eV (0.87 on average) were 58% off, and 86% had the right sign. So rev-vdW-DF2 missed our pass mark (0.2 eV and 25%, with differences under 50% off and 85% right in sign). RPBE met it. Trends between faces are barely tested. No measured case had a halogen, a precursor or a large ligand, or was on Mo or a silicide.", "A random 162 steps were searched again on PET-MAD alone, about three times as hard and from another seed. In rev-vdW-DF2 its top was over 0.1 eV lower (about 14% of a typical barrier) in 24, and that much higher in 11. Only 10 of the lower ones were converged saddles that lead to the products, and those were at most 0.5 eV lower.", "As a test of the program alone, VASP made r²SCAN+rVV10 single points on the same structures for 1099 steps of smaller fragments without spin. Its barriers differed from our DFT code's by a mean 0.004 eV (0.6% of their mean size), and by at most 0.03."], "outcome": "The top is a saddle that was converged on DFT's forces, with a negative curvature along its mode. DFT relaxations from its two sides gave the structures before and after it. Those could stop at 0.05 eV/Å, so either may be a shelf and no true minimum.", "top_above_the_reactants_eV": {"rev-vdW-DF2": 1.1, "r²SCAN+rVV10": 1.28, "optB88-vdW": 1.06, "RPBE": 1.2, "range": "0.22 eV, 19% of their mean size (0.22 eV without RPBE)"}, "top_above_the_free_molecule_eV": {"rev-vdW-DF2": -0.69, "r²SCAN+rVV10": -0.88, "optB88-vdW": -0.78, "RPBE": 0.65, "range": "1.53 eV, 204% of their mean size (0.19 eV without RPBE)", "signs": "differ, but only by RPBE's"}, "reaction_energy_eV": {"rev-vdW-DF2": 0.38, "r²SCAN+rVV10": 0.31, "optB88-vdW": 0.31, "RPBE": 0.84, "range": "0.53 eV, 115% of their mean size (0.07 eV without RPBE)", "signs": "agree"}, "rates": {"about": "By transition-state theory, at kT/h over the highest in free energy of the top and the two sides, with no tunnelling, diffusion or count of equivalent paths. Where two fragments meet, a constant is per site, and is to be multiplied by both coverages. The adsorbate's atoms vibrate harmonically on a rigid slab, with imaginary modes and those under 50 cm⁻¹ raised to that, which understates the entropy of what is loosely bound.", "°C": [200, 300, 400], "forward": {"rev-vdW-DF2_zero_point_change_to_the_top_eV": -0.19, "rev-vdW-DF2_prefactor_over_the_top_at_300_°C_per_s": "1.4e+13", "log10_rate_constant_per_s": {"rev-vdW-DF2": [3.3, 5.1, 6.4], "r²SCAN+rVV10": [1.4, 3.5, 5.0], "optB88-vdW": [3.8, 5.5, 6.7], "RPBE": [2.3, 4.3, 5.7], "range": [2.4, 2.0, 1.7], "range_without_RPBE": [2.4, 2.0, 1.7]}}, "backward": {"rev-vdW-DF2_zero_point_change_to_the_top_eV": -0.04, "rev-vdW-DF2_prefactor_over_the_top_at_300_°C_per_s": "1.7e+14", "log10_rate_constant_per_s": {"rev-vdW-DF2": [6.9, 8.2, 9.2], "r²SCAN+rVV10": [4.3, 6.1, 7.4], "optB88-vdW": [6.6, 8.0, 9.0], "RPBE": [10.8, 11.4, 11.9], "range": [6.5, 5.3, 4.5], "range_without_RPBE": [2.6, 2.1, 1.8]}}, "from_the_gas": {"about": "Of an ideal gas that is trapped at every collision, and then either leaves or takes this step, on 15 sites a nm².", "collisions_per_site_and_s_at_10_Pa": [8800.0, 8000.0, 7400.0], "log10_chance_per_collision": {"rev-vdW-DF2": [0.0, 0.0, -0.1], "r²SCAN+rVV10": [0.0, 0.0, 0.0], "optB88-vdW": [0.0, 0.0, 0.0], "RPBE": [-11.1, -10.0, -9.2], "range": [11.1, 10.0, 9.2], "range_without_RPBE": [0.0, 0.0, 0.1]}}}, "in_rev-vdW-DF2": {"apart": {"CH3CHCHC(CH3)O*": "C to 1 Al; C to 1 Cu; O to 1 Al", "CH3CCHC(CH3)O*": "C to 1 Al and 1 Cu; C to 1 Cu; C to 1 Al; O to 2 Al", "H*": "H to 1 Al and 1 Cu"}, "along_the_path": {"before": {"eV_against_the_top_on_the_structures_mesh": -1.1, "parting_C5–H6_Å": 1.11, "bonded": "C to 1 Al; O to 2 Al"}, "top": {"eV_against_the_top_on_the_structures_mesh": 0.0, "parting_C5–H6_Å": 1.86, "bonded": "C to 1 Al; H to 1 Cu; O to 2 Al"}, "after": {"eV_against_the_top_on_the_structures_mesh": -0.3, "parting_C5–H6_Å": 3.06, "bonded": "C to 1 Al; H to 1 Al and 1 Cu; O to 2 Al"}}, "at_the_top": {"bonds_to_the_slab_Å": {"C5–Al(s)": [1.99], "H6–Cu(s)": [1.65], "O14–Al(s)": [1.96, 2.03]}, "own_bonds_Å": {"C1–C5": 1.51, "C5–C7": 1.43, "C7–C9": 1.38, "C9–C10": 1.48, "C9–O14": 1.36}, "bader_charge_e": -1.72, "bader_charges_e": {"C1": 0.03, "C5": -0.61, "C7": -0.01, "C9": 0.51, "C10": 0.02, "O14": -1.43}, "work_function_eV": {"clean": 4.6, "with_it": 4.04}, "d_band_centre_of_the_bonded_atoms_when_clean_eV": -3.3, "largest_move_of_a_slab_atom_Å": 0.33, "wavenumbers_cm-1": "837i 54 74 95 143 154 166 184 202 224 321 401 445 492 554 604 606 817 906 956 967 1001 1003 1069 1194 1201 1305 1319 1341 1356 1406 1411 1413 1423 1520 2906 2906 2948 2956 2995 3032 3041", "structure_Å": "C1 0.00 0.00 2.46; H2 -0.34 -0.80 1.79; H3 -0.83 0.22 3.16; H4 0.83 -0.40 3.07; C5 0.37 1.27 1.74; H6 1.96 0.81 0.88; C7 0.79 2.36 2.55; H8 1.09 2.22 3.60; C9 0.70 3.65 2.08; C10 0.86 4.89 2.88; H11 1.63 5.55 2.45; H12 1.13 4.65 3.92; H13 -0.08 5.47 2.87; O14 0.33 3.80 0.78; Al(s) -0.20 2.01 -0.02; Cu(s) 1.43 -0.23 -0.29; Al(s) 0.34 5.19 -0.59"}}, "notes": ["No barrier was sought between the gas and its adsorbed state."], "doubts": ["Some of these results are doubtful; see the notes after them."], "notes_on_the_results": {"doubts": ["CH3CCHC(CH3)O* moves an atom of the slab by 0.94 Å, so it doesn't simply lie on the face as that was cut."]}, "run_times": ["a search for a fragment's poses with the learned potential PET-MAD (86 atoms): 859 s on 16 vCPUs (AMD EPYC).", "a search for a step's saddles with the learned potential PET-MAD (86 atoms): 1,879 s on 16 vCPUs (AMD EPYC).", "rev-vdW-DF2 search for a saddle and its ends in our DFT code, with the learned potential PET-MAD choosing the steps, 2 runs (86 atoms): 464 to 884 s each on 16 vCPUs (AMD EPYC).", "rev-vdW-DF2 relaxation of a slab in our DFT code (72 atoms): 53 s on 16 vCPUs (Intel Xeon).", "rev-vdW-DF2 single point on a slab in our DFT code, with a search for lower electronic states, 3 runs (72 to 86 atoms): 18 to 566 s each on 16 vCPUs (AMD EPYC, Intel Xeon).", "r²SCAN+rVV10 single point on a slab in our DFT code, with a search for lower electronic states, 2 runs (72 to 86 atoms): 206 to 322 s each on 16 vCPUs (AMD EPYC, Intel Xeon).", "optB88-vdW single point on a slab in our DFT code, with a search for lower electronic states, 2 runs (72 to 86 atoms): 32 to 41 s each on 16 vCPUs (AMD EPYC, Intel Xeon).", "RPBE single point on a slab in our DFT code, with a search for lower electronic states, 2 runs (72 to 86 atoms): 27 to 90 s each on 16 vCPUs (AMD EPYC, Intel Xeon).", "searches for saddles and their ends with a learned potential, and not DFT (86 atoms): 19 s on one shared H100.", "rev-vdW-DF2 force constants of an adsorbate by finite differences in our DFT code, 3 runs (86 atoms): 319 to 1,346 s each on 16 vCPUs (AMD EPYC, Intel Xeon)."]}